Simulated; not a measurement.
{"formula": "KAgNpBr6", "space_group": "P-31c", "property": "effective masses", "method": {"name": "r²SCAN+rVV10 without spin–orbit coupling or phonons, as the bare bands' conductivity masses, averaged over each edge's carriers at 300 K", "program": "The DFT code and BoltzTraP2 26.3.1"}, "notes": ["A carrier's mass is the harmonic mean over directions.", "The distance to the next band is the least at one k-point, among the states within 0.1 eV of the edge.", "A density-of-states mass is that of one band with both spins which would hold as many carriers.", "Spin–orbit coupling splits a degenerate valence top, and can make the holes' density-of-states mass lighter.", "The moments are held in their order, which a real crystal may have lost at 300 K. Another order, even of nearly the same energy, can halve or double a heavy mass.", "Values are capped at 50 mₑ. A heavier mass is only rough, and the interpolation's noise can make it far too light.", "In reality an actinide's 5f bands are much changed by spin–orbit coupling and by correlation, which are left out, so the figures for any edge that is made of them are only a rough guide.", "The remaining notes are on the crystal's structure and ground state.", "A partly filled 5f shell has several states in r²SCAN, and a calculation can end in one that is up to 0.1 eV per atom above the lowest, with another gap and another ranking of the magnetic orders.", "The ground state's moments on neptunium are the spins alone, without the orbital moments that spin–orbit coupling brings. The real moments on neptunium, and their order, may be quite different, or they may vanish.", "r²SCAN puts the filled 5f levels of neptunium too high and the empty ones too low, so the real gap may be much wider than r²SCAN's, as it was by 1.5 to 2 eV in our tests of three dioxides.", "r²SCAN+rVV10 can choose the wrong magnetic order, or give one to a crystal that really has none."], "caution": "Some of these results are doubtful; see the notes after them.", "structure": {"cell": {"a": 7.177, "c": 13.969}, "sites": [["K", "2b", 0, 0, 0], ["Ag", "2c", "1/3", "2/3", 0.25], ["Np", "2d", "2/3", "1/3", 0.25], ["Br", "12i", 0.0096, 0.3676, 0.6331]], "relaxed_in": "r²SCAN+rVV10", "starting_structure": "a calculated one from the Alexandria database"}, "values": {"electron_mass_mₑ": 17, "electron_masses_by_direction_mₑ": {"in the ab plane": 25, "along c": 9.9}, "electron_density_of_states_mass_mₑ": 6.0, "effective_density_of_conduction_states_at_300_K_per_cm3": 3.6e+20, "conduction_bottom_at": "Γ", "distance_to_the_next_conduction_band_of_its_spin_eV": 0.0, "distance_to_the_conduction_bottom_of_the_other_spin_eV": 0.65, "hole_mass_mₑ": 8.0, "hole_masses_by_direction_mₑ": {"in the ab plane": 5.6, "along c": "over 50"}, "hole_density_of_states_mass_mₑ": 6.8, "effective_density_of_valence_states_at_300_K_per_cm3": 4.4e+20, "valence_top_at": "Γ", "distance_to_the_next_valence_band_of_its_spin_eV": 0.0, "distance_to_the_valence_top_of_the_other_spin_eV": 0.14}, "ground_state": {"method": "r²SCAN+rVV10", "program": "dft", "energy_above_hull_meV_per_atom": 26, "magnetic_order": "ferromagnetic", "kind_of_order_is_decided_in_this_method": false}, "notes_on_the_results": {"notes": ["Holes, whose edge lies at Γ: 5.62 mₑ in the ab plane and 55 along c, with a harmonic mean of 8.02. Their density-of-states mass, that of one band with both spins which would hold as many carriers as all their valleys do, is 6.80 mₑ. Two bands of one spin meet at the edge, to within 5 meV. The other spin's edge lies about 0.14 eV lower.", "The gap of these bands, 1.18 eV, is well under HSE06's, 2.37, so their edges may be other states than the real ones, or have other shapes.", "The remaining notes are on the crystal's structure and ground state.", "The magnetic order is undecided, since the lowest states are too close to rank with confidence.", "The magnetic order is in doubt, since the runs that ranked the orders may have filled the orbitals differently."], "on_the_method": {"known_error": "We have no test on magnets or on bands as narrow as its electrons' and holes', whose masses depend strongly on the functional, and whose real carriers often hop as small polarons."}}, "run_times": {"this_property": ["r²SCAN+rVV10 single point with band energies, 5 runs (18 atoms, 75 k-points, spin-polarised): from 84 s (bands at 26 k-points) to 12 min (bands at 320 k-points) on 16 vCPUs (Intel Xeon), summing to 29 min.", "BoltzTraP2, band interpolation and Boltzmann transport (18 atoms, 16 bands, 84 irreducible k-points): 4 s on 4 vCPUs (AMD EPYC).", "Together these used 7.6 vCPU-hours."]}}